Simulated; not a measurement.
{"property": "binding of a point defect to a dislocation", "host": "GaAs", "host_structure": "zinc-blende", "dislocation": "90° Shockley partial", "burgers_vector": "1/6⟨112⟩, 2.31 Å long", "line": "⟨110⟩", "glide_plane": "{111}", "core": "Ga core", "form": "glide set, with the double-period reconstruction", "defect": "B in place of Ga", "series": ["Substitutes for Ga, and its vacancy, at the 90° Shockley partial (Ga core; double period) in GaAs, by defect", "B in place of Ga at the dislocations of GaAs, by dislocation"], "definition": "The defect's energy in the perfect crystal less that at its best place found at the core, each over the same cell without it, so that a positive value means attraction. The defect is defined by the atoms added and removed, and may take any shape. The main value has the Fermi level at the middle of each method's own gap, and on each side the charge that HSE06 makes stable there, among those found. The cores' own bands keep their filling.", "cell": "A periodic cell of 576 atoms, 16.0 Å long along the line, has two straight dislocations of opposite sign, joined by a ribbon of intrinsic stacking fault. Each lies 20 Å from the nearest other, and the cell was strained to cancel its mean stress, except along the line. The two cores are chemically unlike, and can carry opposite charges, which shifts each one's electrostatic potential. One dislocation takes the defect.", "method": "Plane-wave PAW DFT in our DFT code, at 0 K, with no vibrations or spin–orbit coupling. Every run has a cutoff of 330 eV (the middle of its fade, and below the program's default for many elements), with our DFT code's larger frozen core for As, and Gaussian smearing of 0.01 eV. r²SCAN relaxed the structures, at its own lattice. The values in HSE06 and a dielectric-dependent r²SCAN hybrid (8.6% exact exchange, which is 1/ε∞ in r²SCAN) are single points on those. Each supercell's energy follows our DFT code's search for lower electronic states, magnetic ones included. The reference is a perfect supercell of 576 atoms with the same length along the line. Forces are under 0.02 eV/Å, at the k-point (¼, ¼, ¼). Charged cells have Kumagai and Oba's correction, with r²SCAN's static permittivity (a mean of 13.7), and the two cells are aligned by the potential at the atoms farthest from the cores. A charge counts only where our own test finds its carriers bound to the defect, and not spread through the cell or along a core. A carrier that only a hybrid's own relaxation would trap is missed.", "search": "At the core the learned potential PET-MAD made 64 relaxations, from unlike sites and from random leaps. At each charge of the main search another learned potential relaxed 44 starts. DFT relaxed 24 structures: the lowest of those and some sites picked for their strain or bonding, and at other charges its own lowest and some with a bond opened. The perfect crystal was searched likewise, with 3 in DFT.", "known_errors": "This kind of calculation missed its small check against measurements. In Si, r²SCAN binds neutral O 44% and neutral B 90% more strongly than measured, and neutral Au 53% more weakly, though measurements average over sites. A weaker check of sites, mostly against images of nitride alloys, passed with 9 of 10: in eight cases in GaN, AlN and diamond (four from one experiment) r²SCAN puts the solute on the observed side of the core, as its size alone would, and in GaN it picks the dislocation that gathers more Al, but not the one that gathers more Mg. Binding energies in other hosts, and the charge levels, are unchecked. In 15 repeats, a cell with 1.8 times the atoms changed r²SCAN's binding by 0.025 eV (3%) on average, and by up to 0.08 eV (20%) for a charged dopant in GaAs. In 5, a longer line changed it by 0.016 eV (1%) on average. In 29 random cases, two searches from different seeds, one twice as wide and neither with exchanges of atoms, gave main values within 0.05 eV in 25. For a vacancy and an interstitial in SiC they differed by 0.6 and 0.7 eV (19 and 66%). In 6 cases the energy at some charge differed by over 0.1 eV, so the other charges and the levels are less sure. On 67 bindings in 14 semiconductors, r²SCAN in VASP differed by 0.024 eV (2%) on average, and at most by 0.18 eV (43%), for Cu in InP. That leaves out five in which VASP ended in another spin state, and those in which it gave no value. In 58 tests of r²SCAN, PBEsol and RPBE on small cells, these settings gave forces within 0.5% of those at 600 eV with the default cores.", "charge": {"at_the_core": 0, "in_the_perfect_crystal": 0}, "binding_energy_eV": {"HSE06": 0.48, "dielectric-dependent r²SCAN hybrid": 0.48}, "by_charge": {"+3": {"r²SCAN at the core": "4 As at 2.11–2.18 Å, 1.0 μB, but not stable while the clean core is neutral, so the core itself may hold these carriers", "r²SCAN in the perfect crystal": "not calculated"}, "+2": {"r²SCAN at the core": "4 As at 2.11–2.19 Å, 0.0 μB, but not stable while the clean core is neutral, so the core itself may hold these carriers", "r²SCAN in the perfect crystal": "leaves holes in a band"}, "+1": {"r²SCAN at the core": "leaves holes in a band", "r²SCAN in the perfect crystal": "not calculated"}, "0": {"r²SCAN at the core": "4 As at 2.11–2.17 Å, 0.0 μB", "r²SCAN in the perfect crystal": "4 As at 2.17 Å, 0.0 μB", "binding_eV": {"HSE06": 0.48}}, "−2": {"r²SCAN at the core": "changes the other dislocation's bonds, probably by passing carriers to it", "r²SCAN in the perfect crystal": "leaves electrons in a band"}}, "charge_levels": {"about": "Transitions between the charges that count, in eV above the perfect crystal's valence edge, so with no shallow, hydrogen-like ones. HSE06 has only the charges that r²SCAN makes stable, or nearly so, in or near its gap, at the core or in the crystal. The core's are given only within the window in which the clean core stays neutral, as judged by the clean array's bands and by opening a bond to trap two carriers. Here it's narrowed by a deeper trap, which separate runs found by relaxing a guest's charged form without the guest.", "r²SCAN": {"crystal's_gap": 0.96, "in_the_perfect_crystal": "none found", "window": [0.25, 0.82], "at_the_core": "none found"}, "HSE06": {"crystal's_gap": 1.36, "in_the_perfect_crystal": "none found", "window": [0.48, 1.19], "at_the_core": "none found", "binding_eV_with_the_Fermi_level_at_the_window's_ends": [0.48, 0.48]}}, "by_place": {"about": "r²SCAN's binding at each unlike place that it relaxed, with the charge 0 there and in the perfect crystal. It leaves out 2 where the defect didn't hold that charge or the other dislocation changed, which may be lower.", "columns": ["x from the core's middle (Å)", "y", "the clean site's volume (% over the crystal's)", "nearest atoms", "binding (eV)"], "rows": [[2.2, 3.8, -5.1, "4 As at 2.11–2.17 Å"], [-1.2, 3.8, -4.5, "4 As at 2.11–2.16 Å", 0.43], [2.2, 3.8, -3.0, "4 As at 2.14–2.16 Å", 0.28], [-0.7, 0.7, -0.3, "3 As + 1 Ga at 2.13–2.21 Å", 0.15], [9.3, -9.4, 0.1, "4 As at 2.17 Å", 0.0, "between the dislocations"], [-0.3, -2.8, 6.9, "4 As at 2.16–2.29 Å", -0.52]]}, "structures_in_r²SCAN": {"about": "Of the main states. Atoms are given in Å from the guest, with z along the line, and at the core y normal to {111}. The crystal's nearest neighbours are 2.45 Å apart. A Löwdin charge depends on its basis, and suits only a comparison of the two places.", "clean_core": {"period_ang": 8.02, "in_8.02_ang_of_line": {"rings_of_3_4_5_or_7_atoms": {"5": 4, "7": 8}, "atoms_without_their_four_usual_neighbours": {"Ga bonded to 3 As and 1 Ga": 4}}, "shortest_and_longest_bonds_ang": {"Ga–As": [2.4, 2.6], "Ga–Ga": [2.47, 2.47]}, "least_and_greatest_bond_angle_deg": [92, 136]}, "at_the_core": {"ang_from_the_core's_middle": 4.4, "side": "the extra half-plane's (compressed)", "clean_site's_Voronoi_volume_percent_over_the_crystal's": -5.1, "clean_site's_neighbours": {"As": 4}, "nearest_atoms": "4 As at 2.11–2.17 Å", "ang_off_its_site": 0.02, "host_atoms_that_moved_over_0.3_bonds": 0, "Lowdin_charge_e": -0.4, "moment_added_to_the_cell_muB": 0.0, "atoms": ["B 0.00 0.00 0.00", "As -1.97 -0.76 -0.07", "As 0.04 2.12 0.04", "As 1.01 -0.73 -1.74", "As 0.94 -0.84 1.77", "Ga -1.57 -3.17 -0.65", "Ga 0.66 -3.17 -1.66", "Ga -1.07 3.08 -1.95", "Ga -3.29 -0.02 1.93", "Ga 3.28 -0.13 1.99", "Ga 2.30 3.08 0.05", "Ga -3.28 -0.05 -2.01", "Ga -1.07 3.11 2.00", "Ga 3.34 -0.06 -1.91", "Ga 0.00 -0.11 -3.92", "Ga 0.00 -0.10 3.93", "Ga 0.79 -3.34 2.03"]}, "in_the_perfect_crystal": {"nearest_atoms": "4 As at 2.17 Å", "ang_off_its_site": 0.0, "host_atoms_that_moved_over_0.3_bonds": 0, "Lowdin_charge_e": -0.37, "moment_added_to_the_cell_muB": 0.0, "relaxation_volume_from_the_cell's_pressure_ang3": -21.4, "atoms": ["B 0.00 0.00 0.00", "As 0.00 2.17 0.00", "As -2.04 -0.72 0.00", "As 1.02 -0.72 1.78", "As 1.02 -0.72 -1.78", "Ga -1.13 3.19 1.97", "Ga -1.13 3.19 -1.97", "Ga -3.39 0.00 1.97", "Ga -3.39 0.00 -1.97", "Ga 2.27 3.19 0.00", "Ga -2.25 -3.21 0.00", "Ga 1.13 -3.21 1.95", "Ga 1.13 -3.21 -1.95", "Ga 3.40 0.01 1.95", "Ga 3.40 0.01 -1.95", "Ga -0.01 0.00 3.93", "Ga -0.01 0.00 -3.93"]}}, "run_times": ["r²SCAN relaxation of the host alone in the dipole's cell, with a search for lower electronic states, in our DFT code (576 atoms): 49 s on one H100.", "a search of a defect's sites and shapes, with the learned potential PET-MAD, 2 runs (576 atoms): 163 to 218 s each on 16 vCPUs (Intel Xeon).", "r²SCAN relaxation of the defect in the dipole's cell, with a search for lower electronic states, in our DFT code, 24 runs (576 atoms): 47 to 294 s each on one H100.", "relaxations with a learned potential, and not DFT, 8 runs (576 atoms): 3 to 10 s each on one shared H100.", "r²SCAN relaxation of the host after the guest has left, in the dipole's cell, with a search for lower electronic states, in our DFT code, 2 runs (576 atoms): 73 to 383 s each on one H100.", "HSE06 single point of the defect in the dipole's cell, with a search for lower electronic states, in our DFT code, 3 runs (576 atoms): 100 to 112 s each on one H100.", "HSE06 single point of the host alone in the dipole's cell, with a search for lower electronic states, in our DFT code (576 atoms): 87 s on one H200.", "r²SCAN relaxation of carriers that the clean core traps, in the dipole's cell, with a search for lower electronic states, in our DFT code, 2 runs (576 atoms): 49 to 93 s each on one H200.", "HSE06 single point of carriers that the clean core traps, in the dipole's cell, with a search for lower electronic states, in our DFT code (576 atoms): 87 s on one H200.", "dielectric-dependent r²SCAN hybrid single point of the defect in the dipole's cell, with a search for lower electronic states, in our DFT code (576 atoms): 127 s on one H100.", "dielectric-dependent r²SCAN hybrid single point of the host alone in the dipole's cell, with a search for lower electronic states, in our DFT code (576 atoms): 120 s on one H200.", "r²SCAN relaxation of the host alone in the perfect supercell, with a search for lower electronic states, in our DFT code (576 atoms): 41 s on one H100.", "r²SCAN relaxation of the defect in the perfect supercell, with a search for lower electronic states, in our DFT code, 3 runs (576 atoms): 44 to 61 s each on one H100.", "HSE06 single point of the defect in the perfect supercell, with a search for lower electronic states, in our DFT code (576 atoms): 99 s on one H100.", "HSE06 single point of the host alone in the perfect supercell, with a search for lower electronic states, in our DFT code (576 atoms): 87 s on one H200.", "dielectric-dependent r²SCAN hybrid single point of the defect in the perfect supercell, with a search for lower electronic states, in our DFT code (576 atoms): 127 s on one H100.", "dielectric-dependent r²SCAN hybrid single point of the host alone in the perfect supercell, with a search for lower electronic states, in our DFT code (576 atoms): 114 s on one H200."]}